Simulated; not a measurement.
{"formula": "Mg30CoCrO32", "space_group": "P4/mmm", "property": "Bader charges", "method": {"name": "r²SCAN+U (U = 2.3 eV on Co and 1 eV on Cr), with Bader's analysis of the density", "program": "our DFT code", "known_error": "In our tests on over 100 crystals, our DFT code's and VASP's mean charges of an element differed by 0.01 e in the median, and by about 0.3 e at most, in perchlorates, where our DFT code's match a calculation with all the electrons."}, "notes": ["Sites are numbered by element in the order of the structure's list, and are given only where an element's atoms differ by 0.05 e or more.", "A Bader charge is not an oxidation state: in a salt it's usually smaller, and in an alloy it also counts how the atoms share the space.", "Our own script averages the atoms' charges, and gives any maximum of the density on a bond between two like atoms of a non-metal or metalloid to those atoms.", "The remaining notes are on the crystal's structure and ground state.", "In our tests on oxides, the gap in r²SCAN with a U missed measured ones by 0.5 eV on average, and was about as often too wide as too narrow.", "r²SCAN+U can choose the wrong magnetic order, or give one to a crystal that really has none."], "caution": "The crystal's structure or ground state is in some doubt; see the notes after the results.", "structure": {"cell": {"a": 8.418, "c": 8.413}, "sites": [["Mg", "1a", 0, 0, 0], ["Mg", "1c", 0.5, 0.5, 0], ["Mg", "2e", 0, 0.5, 0.5], ["Mg", "2f", 0, 0.5, 0], ["Mg", "4j", 0.2487, 0.2487, 0], ["Mg", "4k", 0.2452, 0.2452, 0.5], ["Mg", "8s", 0.2468, 0, 0.2522], ["Mg", "8t", 0.2475, 0.5, 0.2491], ["Co", "1b", 0, 0, 0.5], ["Cr", "1d", 0.5, 0.5, 0.5], ["O", "2g", 0, 0, 0.2382], ["O", "2h", 0.5, 0.5, 0.2577], ["O", "4i", 0, 0.5, 0.2497], ["O", "4l", 0.2525, 0, 0], ["O", "4m", 0.264, 0, 0.5], ["O", "4n", 0.2527, 0.5, 0], ["O", "4o", 0.2596, 0.5, 0.5], ["O", "8r", 0.2507, 0.2507, 0.2507]], "relaxed_in": "r²SCAN+U (U = 2.3 eV on Co and 1 eV on Cr)", "starting_structure": "a calculated one from the Materials Project"}, "values": {"mean_charges_e": {"Mg": 1.74, "Co": 0.69, "Cr": 1.82, "O": -1.71}, "charges_of_unlike_sites_e": {"O1": -1.7, "O2": -1.63, "O3": -1.74, "O4": -1.74, "O5": -1.7, "O6": -1.74, "O7": -1.62, "O8": -1.74}, "mean_basin_volumes_Å3": {"Mg": 4.5, "Co": 10.9, "Cr": 7.7, "O": 13.9}}, "ground_state": {"method": "r²SCAN+U", "program": "our DFT code", "energy_above_hull_meV_per_atom": 29, "magnetic_order": "ferromagnetic", "kind_of_order_is_decided_in_this_method": false}, "notes_on_the_results": {"notes": ["The remaining notes are on the crystal's structure and ground state.", "The lowest calculated mixture of competing phases rests on the fitted energy of Co, with which that metal's compounds are usually off by 0.1 eV for each of its atoms, and seldom by over 0.3. Alloys and other metal-rich compounds of Co are left out in r²SCAN+U, and one of them might lower the mixture.", "The magnetic order is undecided, since the lowest states are too close to rank with confidence."]}, "run_times": {"this_property": ["Our DFT code, r²SCAN+U single point with Bader charges (64 atoms, 150 k-points, spin-polarised): 2.8 min on 16 vCPUs (Intel Xeon)."]}}